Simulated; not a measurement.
{"molecule": "InCl2(OMe)", "what": "The cross section and rate for the ionisation of dichloro(methoxo)indium by electrons, with its polarisability, in the gas", "formula": "CH3Cl2InO", "ligands": {"OMe": "methoxo"}, "about": "Each species is calculated as one molecule in vacuum, in its lowest form found. Molecules are chosen to fill series, and some have never been made.", "series": ["The ions of MCl2(OMe), in the gas", "The ions of In(OMe)X2, in the gas", "The ions of InCl2X, in the gas", "The ions of InClₙ(OMe), in the gas", "The ions of InCl₃₋ₙ(OMe)ₙ, in the gas"], "method": {"structure": "The lowest form found of the neutral, a singlet, from starts that the learned potential OrbMol-v2 proposed. It was relaxed in ωB97X-D3(BJ), in PySCF.", "cross_section": "The binary-encounter-Bethe (BEB) model of Kim and Rudd (Phys. Rev. A 50, 3954), a formula with no fitted constant, on the binding and kinetic energies of Hartree–Fock orbitals from PySCF 2.15.1. Those are in def2-TZVP. The level with the largest share (97%) of the orbital that ωB97X-D3(BJ)'s ion lacks is moved to ωB97M-V's vertical ionisation energy, as is any that lies above that, and the others keep Hartree–Fock's energies, which are often too deep. The rates depend strongly on those levels, so they're rougher than the peak. It's the total over all the ions that a collision gives, but leaves out excitation followed by autoionisation. Orbitals of like energies are listed together. Atoms beyond Ne have that basis uncontracted, and SBKJC core potentials, after Huo and Kim (Chem. Phys. Lett. 319, 576). Ionisation from those cores is left out.", "on_G₀W₀'s_levels": "The same sum, on ωB97X-D3(BJ)'s orbitals in that basis, with their binding energies from PySCF's G₀W₀ (density-fitted, by analytic continuation), and with no level moved. Each estimates a band of the photoelectron spectrum, without spin–orbit coupling, though beyond about 20 eV a real band often breaks up into satellites. Levels that DFT puts deeper than 40 eV only keep DFT's energies, and are marked so. A level's make-up is Löwdin's, in the free atoms' orbitals.", "dipole_and_polarisability": "ωB97M-V without its VV10 term, in PySCF, with all electrons in x2c-TZVPPall and diffuse functions. The polarisability is the electronic part alone, from the dipole in small static fields."}, "checks_against_measurements": ["On 13 measured peak cross sections of main-group molecules (etchants, CO2 and halides of Si, Ga, Ge and Sn), BEB on Hartree–Fock's levels is off by a mean of 1.54 Å² (20.6%), and it misses the limits that were set beforehand (20% in values, 50% in their differences, and 85% of those with the right sign). Its mean signed error is -9.8%, and its largest is 3.71 Å². Its differences between related molecules are 38% off, and 10 of the 11 that are clearly not zero have the right sign. On those 13, BEB on G₀W₀'s levels is off by 22.7%, and misses the limits too. On 7 more (alcohols, oxides of nitrogen and C2H2), which are too few to judge, the two are off by 12.5% and 20.6%, or 16.1% and 19.5% with a rough value for SiMe4.", "The rates, and the cross sections away from the peak, aren't checked.", "On 240 measured photoelectron bands up to 20 eV, of 50 small closed-shell molecules with no metal (matched in order), G₀W₀ is off by a mean of 0.24 eV (1.6%) and at most 1.0 eV, which passes the limit of 3% that was set beforehand. On 58 measured first bands of closed shells, many with heavy atoms, G₀W₀ is off by a mean of 0.15 eV (1.3%) and at most 0.5 eV, which passes the limit of 3% that was set beforehand. Radicals' aren't checked.", "On 16 measured polarisabilities (of hydrides, halides, three metallocenes and OsO4), ωB97M-V is off by a mean of 0.31 Å³ (3.6%), which passes the limit of 6% that was set beforehand, as do its trends. It had no case like this one, so this counts as unchecked."], "vertical_ionisation_energy_eV": {"ωB97M-V": 10.37, "PBE0-D3(BJ)": 10.21, "r²SCAN-D4": 10.03, "B2GP-PLYP-D3(BJ)": 10.49, "CCSD(T)": 10.54}, "Hartree–Fock_orbitals_[binding_eV,kinetic_eV,electrons]": [[12.1, 49.9, 4, "moved to the ionisation energy"], [12.7, 24.8, 4], [13.0, 27.8, 2], [13.1, 23.0, 2], [13.6, 26.4, 2], [15.0, 29.1, 2], [16.3, 42.9, 2], [16.9, 34.0, 2], [17.5, 36.2, 2], [24.7, 45.7, 2], [28.4, 60.4, 4], [29.8, 120.5, 6], [30.7, 76.0, 4], [36.1, 70.6, 2], [99.2, 89.6, 6], [146.4, 59.6, 2], [306.9, 436.0, 2], [559.2, 794.5, 2]], "BEB_cross_section_Å²": {"12 eV": 0.301, "15 eV": 1.66, "20 eV": 4.76, "30 eV": 9.04, "50 eV": 12.9, "70 eV": 13.9, "100 eV": 13.7, "200 eV": 11.2, "500 eV": 6.79, "1000 eV": 4.18}, "its_peak": {"eV": 79, "Å²": 14.0}, "BEB_rate_coefficient_for_Maxwellian_electrons_m³_per_s": {"kT = 2 eV": {"value": 2.4e-16, "with_the_methods'_highest_and_lowest_ionisation_energies": [2.3e-16, 2.8e-16]}, "kT = 3 eV": {"value": 2.3e-15, "with_the_methods'_highest_and_lowest_ionisation_energies": [2.2e-15, 2.5e-15]}, "kT = 5 eV": {"value": 1.6e-14, "with_the_methods'_highest_and_lowest_ionisation_energies": [1.6e-14, 1.7e-14]}, "kT = 10 eV": {"value": 9.1e-14, "with_the_methods'_highest_and_lowest_ionisation_energies": [9e-14, 9.3e-14]}}, "on_G₀W₀'s_levels": {"G₀W₀_levels_[binding_eV,kinetic_eV,electrons,make-up]": [[10.8, 55.0, 2, "70% O 2p"], [11.1, 53.2, 2, "59% O 2p"], [11.9, 24.8, 4, "98% Cl 3p"], [12.2, 27.1, 2, "85% Cl 3p"], [12.4, 22.7, 2, "87% Cl 3p"], [12.9, 27.5, 2, "86% Cl 3p"], [14.2, 34.8, 2, "51% Cl 3p"], [15.2, 37.4, 2, "36% C 2p, 28% O 2p"], [15.6, 32.5, 2, "50% C 2p, 25% H 1s"], [16.3, 36.4, 2, "31% O 2p, 25% C 2p"], [22.1, 49.0, 2, "34% C 2s, 32% H 1s"], [24.5, 74.7, 4, "52% In 4d, 40% Cl 3s"], [26.1, 118.3, 6, "96% In 4d"], [26.4, 61.4, 2, "48% In 4d, 45% Cl 3s"], [26.5, 58.6, 2, "47% Cl 3s, 45% In 4d"], [30.6, 71.0, 2, "64% O 2s"], [86.8, 89.8, 6, "100% In 4p", "DFT's"], [129.9, 60.4, 2, "99% In 4s", "DFT's"], [280.8, 435.6, 2, "99% C 1s", "DFT's"], [523.0, 793.9, 2, "100% O 1s", "DFT's"]], "BEB_cross_section_Å²": {"12 eV": 0.176, "15 eV": 1.95, "20 eV": 5.4, "30 eV": 10.1, "50 eV": 14.2, "70 eV": 15.2, "100 eV": 15.0, "200 eV": 12.2, "500 eV": 7.34, "1000 eV": 4.51}, "its_peak": {"eV": 77, "Å²": 15.3}, "BEB_rate_coefficient_for_Maxwellian_electrons_m³_per_s": {"kT = 2 eV": 2.6e-16, "kT = 3 eV": 2.5e-15, "kT = 5 eV": 1.8e-14, "kT = 10 eV": 1e-13}, "agreement": "Its first level, at 10.77 eV, is 4% above ωB97M-V's vertical ionisation energy. Its peak is 9% above that on Hartree–Fock's levels, and its rate at kT = 3 eV is 12% above theirs."}, "in_ωB97M-V": {"dipole_moment_D": 1.34, "mean_polarisability_Å³": 11.8}, "atoms_in_ωB97X-D3(BJ)_Å": "In 0.000 0.000 0.000; Cl -0.874 -1.966 0.808; Cl -1.315 1.521 -1.080; C 2.735 -0.633 0.887; O 1.900 0.343 0.282; H 3.394 -0.133 1.603; H 3.355 -1.121 0.127; H 2.175 -1.410 1.421", "run_times": ["ωB97X-D3(BJ) relaxations of a neutral species, with its vibrations, and its single points in four functionals and with spin–orbit coupling, and its ions at that structure, its Hartree–Fock orbitals and its dipole in small fields, in PySCF (8 atoms): 425 s on 8 vCPUs (AMD EPYC).", "ωB97X-D3(BJ) single points of a neutral and its cation, with the neutral's Hartree–Fock orbitals and G0W0 levels, in PySCF (8 atoms): 110 s on 4 vCPUs (AMD EPYC)."]}